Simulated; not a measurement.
{"formula": "Rb2PbHg2Se4", "space_group": "C2/m", "property": "refractive index and optical absorption", "method": {"name": "r²SCAN+rVV10 by independent particles, moved to HSE06's gap, without excitons, local fields, phonons or spin–orbit coupling", "program": "dft", "known_error": "In our tests on 54 crystals with direct gaps over 1.2 eV, it missed the refractive index measured below the gap by 3% on average, while Abbe numbers were about a quarter too high, and absorption near the edge was often only half the measured."}, "notes": ["If p, d or f levels of Pb and Hg form a band edge, spin–orbit coupling mixes them, which can shrink the spread between polarisations.", "The onsets share the error of HSE06's gap. In our tests on 150 semiconductors to which it gave 1 to 4 eV, HSE06 missed the measured gap by 0.3 eV on average, and was up to about 1 eV too narrow in ionic ones.", "The remaining notes are on the crystal's structure and ground state.", "Without spin–orbit coupling, a narrow gap in r²SCAN+rVV10 of a compound of Sb, Te, Hg or Tl can be too wide as well as too narrow."], "caution": "Some of these results are doubtful; see the notes after them.", "values": {"refractive_index_at_long_wavelengths": 2.64, "electronic_permittivity": 6.94, "refractive_index_at_589_nm": 3.2, "refractive_index_at_589_nm_by_polarisation": {"at 29° from a": 3.05, "at 48° from c": 3.14, "along b": 3.4}, "birefringence_at_long_wavelengths": 0.166, "birefringence_at_589_nm": 0.35, "abbe_number": null, "onset_of_direct_absorption_at_1_per_μm_eV": 2.09, "onset_above_band_gap_eV": 0.59, "onset_of_direct_absorption_at_10_per_μm_eV": 2.47, "direct_absorption_at_589_nm_per_μm": 1.5, "efficiency_of_an_ideal_solar_cell_0.5_μm_thick_by_direct_absorption_percent": 13.8}, "structure": {"cell": {"a": 16.509, "b": 4.389, "c": 8.088, "beta": 109.53}, "sites": [["Rb", "4i", 0.1278, 0, 0.555], ["Pb", "2a", 0, 0, 0], ["Hg", "4i", 0.3352, 0, 0.0121], ["Se", "4i", 0.2073, 0, 0.1939], ["Se", "4i", 0.4837, 0, 0.2556]], "relaxed_in": "r²SCAN+rVV10", "starting_structure": "a calculated one from the Alexandria database"}, "ground_state": {"method": "r²SCAN+rVV10", "program": "dft", "energy_above_hull_meV_per_atom": 16, "magnetic_order": "none"}, "notes_on_the_results": {"notes": ["Every transition is moved up by 0.52 eV, which makes the least direct gap 2.07 eV, as in HSE06. The band gap in HSE06 is 1.50 eV, and without phonons nothing is absorbed between the two.", "The transition across r²SCAN+rVV10's least direct gap, at Γ, is allowed: its Kane energy 2|p|²/m is 2.24 eV, as a mean over polarisations. That is summed over the 2 transitions within about 0.03 eV of the lowest. Another strong transition lies only 0.09 eV higher, and isn't counted.", "Some polarisation reaches 1 per μm at 2.07 eV, and at 2.18 eV all of them do, a spread of 0.11 eV. The first polarisation lies along b and the last at 43° from a, 90° apart.", "Up to 9 eV, the mean ε₂, smoothed by 0.1 eV, has peaks of 10 at 3.8 eV and 11 at 4.5 eV.", "Light of 589 nm lies above the direct gap, so the index there is the real part of a complex one, which we haven't tested and which can change fast with the wavelength. The mean index rises by 0.1963 from 656 to 486 nm, for an Abbe number of 11.2, which doesn't count, since the crystal absorbs at or near those wavelengths.", "Sunlight (AM1.5G) offers 29.0 mA/cm² above the band gap of 1.50 eV, of which a film 500 nm thick on a mirror, with no reflection at its front, absorbs 12.7 by direct transitions. With only the radiative loss of a perfect absorber with that gap, a film's efficiency would be 13.8%. With so indirect a gap a real film also absorbs with a phonon's help, as silicon does, and could be far more efficient.", "Spin–orbit coupling, which is left out, narrows the least direct gap by 0.11 eV, and may move the onsets by as much."]}, "run_times": {"this_property": ["HSE06 single point with band energies (9 atoms, 72 k-points, bands at 5 k-points): 41 s on 16 vCPUs (Intel Xeon).", "r²SCAN+rVV10 single point with independent-particle optics (9 atoms, 64 k-points, 32-point k-mesh for the optics, 117 bands, k·p interpolation between the k-points): 92 s on 4 vCPUs (Intel Xeon).", "r²SCAN+rVV10 single point with independent-particle optics (9 atoms, 64 k-points, 1 k-point for the optics, 18 empty bands): 73 s on 4 vCPUs (Intel Xeon).", "Together these used 22 vCPU-minutes."]}}